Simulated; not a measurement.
{"formula": "RbBr2Cl4", "space_group": "I-42d", "property": "relaxed structure and formation energy", "method": {"name": "r²SCAN+rVV10", "program": "dft"}, "notes": ["The hull is built from a list of measured and predicted phases of these elements, in the same method. Most of those were relaxed by a learned potential and then loosely by DFT, which in a few left the potential's cell as it was.", "The states at the Fermi level are averaged over about 0.1 eV.", "The formation energy is relative to bcc Rb, solid Br₂ and Cl₂ molecules."], "caution": "Some of these results are doubtful; see the notes after them.", "structure": {"cell": {"a": 11.304, "c": 6.596}, "sites": [["Rb", "4a", 0, 0, 0], ["Br", "8d", 0.2726, 0.25, 0.125], ["Cl", "16e", 0.0419, 0.7197, 0.8752]], "relaxed_in": "r²SCAN+rVV10", "before_relaxation": {"source": "a calculated one from the Alexandria database", "space_group": "Fdd2", "cell": {"a": 16.806, "b": 17.02, "c": 6.886}, "sites": [["Rb", "8a", 0, 0, 0], ["Br", "16b", 0.0091, 0.2407, 0.6086], ["Cl", "16b", 0.0888, 0.3588, 0.1112], ["Cl", "16b", 0.1106, 0.3377, 0.6059]]}}, "values": {"formation_energy_eV_per_atom": -0.749, "energy_above_hull_meV_per_atom": 48, "cohesive_energy_eV_per_atom": 2.04, "band_gap_eV": 0.0, "states_at_fermi_level_per_eV_per_atom": 0.25, "unenhanced_sommerfeld_coefficient_mJ_per_K2_per_mol_of_atoms": 0.59, "density_g_per_cm3": 3.05, "volume_Å3_per_atom": 30.1, "magnetic_order": "none", "dimensions_of_bonding": 3, "is_polar": false, "nearest_neighbours_Å": {"Br–Cl": 2.35, "Rb–Cl": 3.31}, "neighbours": {"Rb": "8 Cl (4 at 3.31 and 4 at 3.54 Å)", "Br": "2 Cl at 2.35 Å (176° apart)", "Cl": "1 Br at 2.35 Å and 2 Rb at 3.31 and 3.54 Å"}, "lowest_mixture_of_other_formulas": [{"formula": "RbBrCl2", "space_group": "Pa-3", "share_of_atoms": 0.571, "formation_energy_eV_per_atom": -1.278, "structure_is_from": "our own calculations"}, {"formula": "BrCl", "space_group": "Cmcm", "share_of_atoms": 0.286, "formation_energy_eV_per_atom": -0.132, "structure_is_from": "the Materials Project"}, {"formula": "Cl2", "space_group": "Cmce", "share_of_atoms": 0.143, "formation_energy_eV_per_atom": -0.207, "structure_is_from": "the Materials Project"}], "energy_above_that_mixture_meV_per_atom": 48}, "notes_on_the_results": {"notes": ["DFT reaches this structure both by itself and after a learned potential has taken the relaxation's first steps. No distortion of lower symmetry was looked for, except any that an order of spins or orbitals brings, so the crystal may be unstable against one.", "The crystal's relaxation began in space group Fdd2 with 14 atoms in the primitive cell, and ended within 0.03 Å of the higher symmetry of space group I-42d.", "No other structure of this formula was found to lie lower.", "No moments survive from a start with parallel spins.", "Its electrons could fill whole bands, but these overlap the next by at least 0.83 eV.", "In our runs, under 1% of the halogen-rich crystals that began from a measured structure were metals without moments. So the real crystal may distort, split its valences or take moments, and have a gap, though HSE06 seldom opened one in such a metal's own structure."], "on_the_method": {"known_error": "On compounds with a large volume per atom in our tests, it missed measured formation enthalpies by 0.06 eV per atom and volumes by 1.7% on average. Its competing phases and elements may have used any of our builds. Put on one zero, their energies agreed within 0.13 meV per atom in nine of ten, but about one magnetic run in fifty ended in another state."}}, "run_times": {"relaxation_and_ground_state": ["The learned potential PET-MAD, first guess at the structure, which DFT may not use (14 atoms): 12 s on 4 vCPUs (Intel Xeon).", "r²SCAN+rVV10 single point, 4 runs (14 atoms): from 18 s (45 k-points, light settings) to 31 s (45 k-points, spin-polarised, light settings) on 4 vCPUs (Intel Xeon), summing to 1.8 min.", "r²SCAN+rVV10 relaxation, 3 runs (14 atoms): from 19 s (32 k-points, 6 steps) to 43 s (96 k-points, 11 steps) on 16 vCPUs (Intel Xeon), summing to 87 s.", "r²SCAN+rVV10 single point with band energies (14 atoms, 108 k-points, bands at 120 k-points): 26 s on 16 vCPUs (Intel Xeon).", "Together these used 38 vCPU-minutes."]}}